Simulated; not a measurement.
{"formula": "PbBeF4", "space_group": "I4_1/amd", "property": "relaxed structure and formation energy", "method": {"name": "r²SCAN", "program": "dft", "known_error": "On oxides and halides in our tests, it missed measured formation enthalpies by 0.07 eV per atom and volumes by 1% on average. Its competing phases and elements may have used any of our builds. Put on one zero, their energies agreed within 0.13 meV per atom in nine of ten, but about one magnetic run in fifty ended in another state."}, "notes": ["A learned potential took the relaxation's first steps, and DFT finished it. No distortion of lower symmetry was looked for, except any that an order of spins or orbitals brings, so the crystal may be unstable against one.", "The values with spin–orbit coupling rest on a further run, with no atom moved. All the others leave it out. In our tests on four compounds of Pb, formation energies lay 0.12 eV per atom below measured enthalpies on average without the coupling, and 0.03 below with it.", "The hull is built from a list of measured and predicted phases of these elements, in the same method. Most of those were relaxed by a learned potential and then loosely by DFT, which in a few left the potential's cell as it was.", "Without spin–orbit coupling, which lowers free atoms of Tl, Pb, Bi and Po, the cohesive energy is too high.", "The formation energy is relative to fcc Pb, hcp Be and F₂ molecules.", "Without spin–orbit coupling, the gap in r²SCAN of a halide of Tl or Pb is typically about 10% too narrow.", "With spin–orbit coupling a gap in r²SCAN is usually too narrow, so it needn't be nearer the real one than the gap without."], "caution": "Some of these results are doubtful; see the notes after them.", "values": {"formation_energy_eV_per_atom": -3.032, "energy_above_hull_meV_per_atom": 33, "cohesive_energy_eV_per_atom": 4.72, "band_gap_eV": 6.17, "gap_is_direct": false, "least_direct_gap_eV": 6.32, "density_g_per_cm3": 5.62, "volume_Å3_per_atom": 14.38, "magnetic_order": "none", "formation_energy_with_spin_orbit_eV_per_atom": -2.965, "band_gap_with_spin_orbit_eV": 5.5, "least_direct_gap_with_spin_orbit_eV": 5.64, "dimensions_of_bonding": 3, "is_polar": false, "nearest_neighbours_Å": {"Be–F": 1.56, "Pb–F": 2.52}, "neighbours": {"Pb": "8 F (4 at 2.52 and 4 at 2.57 Å) [distorted PbF₈ triangular dodecahedron]", "Be": "4 F at 1.56 Å [BeF₄ tetrahedron, angles 105 to 112°]", "F": "1 Be at 1.56 Å and 2 Pb at 2.52 and 2.57 Å"}, "shortest_distances_of_other_pairs_Å": {"Pb–Be": 3.21}, "lowest_mixture_of_other_formulas": [{"formula": "BeF2", "space_group": "P3_121", "share_of_atoms": 0.5, "formation_energy_eV_per_atom": -3.503, "structure_is_from": "the Materials Project"}, {"formula": "PbF2", "space_group": "Fm-3m", "share_of_atoms": 0.5, "formation_energy_eV_per_atom": -2.557, "structure_is_from": "the Materials Project"}], "energy_above_that_mixture_meV_per_atom": -2}, "measured": ["Measured on BePbF4 (Pnma): volume 12.91 Å³/atom (diffraction)."], "structure": {"origin_choice": 2, "cell": {"a": 7.329, "c": 6.426}, "sites": [["Pb", "4a", 0, 0.75, 0.125], ["Be", "4b", 0, 0.25, 0.375], ["F", "16h", 0, 0.0816, 0.2263]], "relaxed_in": "r²SCAN", "before_relaxation": {"source": "a calculated one from the Open Quantum Materials Database", "space_group": "I4_1/amd", "origin_choice": 2, "cell": {"a": 7.164, "c": 6.362}, "sites": [["Pb", "4a", 0, 0.75, 0.125], ["Be", "4b", 0, 0.25, 0.375], ["F", "16h", 0, 0.0781, 0.2263]]}}, "notes_on_the_results": {"notes": ["Through its 8 F, Pb shares edges with 4 Pb and 2 Be, and corners with 4 Be. Through its 4 F, Be shares edges with 2 Pb, and corners with 4 Pb.", "The crystal lies 33 meV per atom above another structure of this formula, one built by analogy with a form of SrBeF₄, in space group P2_1/c. That structure has a formation energy of −3.066 eV per atom and 12.8 Å³ per atom, and is listed with 24 atoms in its primitive cell. On its own mesh of k-points, that structure's gap is 5.9 eV in r²SCAN.", "Another structure of this formula, in space group Pnma, lies 4 meV per atom above the crystal, which counts as a tie, and its volume is about 5% smaller.", "The relaxed crystal is itself among the listed phases, one from OQMD.", "No moments survive from a start with parallel spins.", "The band gap is indirect, from a point near k = (0.36, 0.36, 0) to a point near k = (0.28, 0.28, 0.53). The least direct gap lies at a point near k = (0.33, 0.33, 0.57). Here k is in the reciprocal axes of the conventional cell."]}, "run_times": {"relaxation_and_ground_state": ["The learned potential PET-MAD, first guess at the structure, which DFT may not use (12 atoms): 10 s on 4 vCPUs (AMD EPYC).", "r²SCAN single point, 2 runs (12 atoms): 7 s (32 k-points) and 9 s (45 k-points, spin-polarised) on 4 vCPUs (Intel Xeon).", "r²SCAN relaxation (12 atoms, 45 k-points, 6 steps): 6 s on 4 vCPUs (Intel Xeon).", "r²SCAN relaxation (12 atoms, 6×6×6 k-mesh, 2 steps): 4 s on 16 vCPUs (AMD EPYC).", "r²SCAN single point with band energies, 3 runs (12 atoms, 4×4×4 k-mesh): from 7 s (bands at 17 k-points) to 10 s (bands at 46 k-points) on 4 vCPUs (Intel Xeon), summing to 27 s.", "r²SCAN+SOC single point with band energies (12 atoms, 32 k-points, bands at 13 k-points): 10 s on 4 vCPUs (Intel Xeon).", "r²SCAN+SOC single point with band energies (12 atoms, 32 k-points, with a search for the band edges over many further k-points): 8 s on 16 vCPUs (Intel Xeon).", "Together these used 7.8 vCPU-minutes."]}}